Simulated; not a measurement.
{"formula": "SnGeTe2", "space_group": "R-3m", "property": "surface energy and band edges", "of": {"face": "(1 0 -1 1)", "termination": "half a plane of Sn, with Te at 0.90 Å beneath it as cut"}, "method": {"name": "r²SCAN+rVV10 on a slab, with HSE06 for the band edges that are marked so", "program": "dft", "known_error": "In our tests on ten faces, ionisation energies were on average 0.4 eV off in HSE06 and 0.8 in r²SCAN, and up to 1.1 and 1.7 too low (MgO), and seven faces' affinities 0.3 and 0.4 eV off on average, and up to 0.9 and 1.2; the surface energy is untested."}, "notes": ["The cut leaves half of one plane on each side, and a face that ends in a whole plane can have very different values.", "The cut breaks 9.6 Sn–Te (3.14 Å) and 6.4 Ge–Te (3.00 Å) bonds per nm², for the two new faces together.", "The slab is bare and stoichiometric. A learned potential (PET-OMat) chose its cut and starting positions, from which r²SCAN+rVV10 relaxed it, with its middle held. A reconstruction may have been missed.", "The remaining notes are on the crystal's structure and ground state.", "With spin–orbit coupling a gap in r²SCAN+rVV10 is usually too narrow, so it needn't be nearer the real one than the gap without."], "caution": "Some of these results are doubtful; see the notes after them.", "structure": {"cell": {"a": 4.337, "c": 21.304}, "sites": [["Sn", "3a", 0, 0, 0], ["Ge", "3b", 0, 0, 0.5], ["Te", "6c", 0, 0, 0.2443]], "relaxed_in": "r²SCAN+rVV10", "starting_structure": "a calculated one from the Alexandria database", "slab": {"atoms": 48, "thickness_A": 22.2, "surface_cell": {"a": 7.53, "b": 8.67, "gamma": 73.3}}}, "values": {"surface_energy_J_per_m2": 0.39, "ionisation_energy_eV": 4.18, "electron_affinity_eV": 4.0, "ionisation_energy_hse06_eV": 4.26, "electron_affinity_hse06_eV": 3.82, "gap_at_face_eV": 0.18, "tensile_surface_stress_averaged_over_directions_N_per_m": -0.2, "outer_atoms_move_out_from_slab_middle_A": {"Sn": -0.24}}, "ground_state": {"method": "r²SCAN+rVV10", "program": "dft", "energy_above_hull_meV_per_atom": 36, "magnetic_order": "none"}, "notes_on_the_results": {"notes": ["Relaxed in a learned potential, the crystal itself gains a little by distorting, which may have lowered this surface energy by up to 0.02 J/m².", "The values leave out spin–orbit coupling, which takes the crystal's gap from 0.18 to 0.00 eV, and can move both band edges. If it inverts the bands, the real face may have states that cross the gap.", "Another cut of this face gives 0.38 J/m².", "The remaining notes are on the crystal's structure and ground state.", "In r²SCAN+rVV10, a gap as narrow as this crystal's is often half the real one, or less."]}, "run_times": {"this_property": ["The learned potential PET-OMat, first guess at the structure, which DFT may not use (4 atoms): 9 s on 4 vCPUs (Intel Xeon).", "The learned potential PET-OMat, screening and relaxations of candidate slabs, 3 runs (at most 128 atoms): from 21 s (1 face) to 1.9 min (13 faces) on 16 vCPUs, summing to 2.6 min.", "r²SCAN+rVV10 relaxation in a fixed cell, 10 runs (cell with vacuum): from 19 s (16 atoms, 18 k-points, 5 steps) to 70 s (48 atoms, 9 k-points, 7 steps) on 16 vCPUs (AMD EPYC), summing to 5.8 min.", "r²SCAN+rVV10 single point, 12 runs (cell with vacuum): from 11 s (16 atoms, 28 k-points) to 49 s (48 atoms, 16 k-points) on 16 vCPUs (AMD EPYC), summing to 4.7 min.", "r²SCAN+rVV10 single point, 6 runs: from 15 s (4 atoms, 308 k-points) to 29 s (20 atoms, 8 k-points, cell with vacuum) on 4 vCPUs (AMD EPYC), summing to 2.2 min.", "r²SCAN+rVV10 single point with band energies, 5 runs (cell with vacuum): from 36 s (28 atoms, 28 k-points, bands at 26 k-points) to 1.9 min (48 atoms, 16 k-points, bands at 20 k-points) on 16 vCPUs (AMD EPYC), summing to 5.3 min.", "r²SCAN+rVV10 single point with band energies, 2 runs (4 atoms, bands at 1 k-point): 7 s (108 k-points) and 9 s (196 k-points) on 4 vCPUs (AMD EPYC).", "HSE06 single point with band energies, 4 runs (4 atoms, 108 k-points): from 9 s to 16 s (both of those: bands at 3 k-points) on 16 vCPUs (AMD EPYC), summing to 48 s.", "HSE06 single point, 5 runs (cell with vacuum): from 4.3 min (16 atoms, 12 k-points) to 78 min (32 atoms, 6 k-points) on 16 vCPUs (AMD EPYC), summing to 2.8 h.", "Together these used 51 vCPU-hours.", "These runs were for 5 cuts of its faces together."]}}